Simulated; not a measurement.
{"formula": "(NH4)2FeCl5·H2O", "space_group": "Pnma", "property": "magnetic ground state among collinear orders", "method": {"name": "r²SCAN+U+rVV10 (U = 2.5 eV on Fe)", "program": "dft", "known_error": "On oxides and halides with a U in our tests, it told rightly whether a magnet has a net moment or is an antiferromagnet in 158 of 184, missed measured ordered moments by 0.3 μB on average, and gave an order to 10 of 11 that really have none. Its competing phases and elements may have used any of our builds. Put on one zero, their energies agreed within 0.13 meV per atom in nine of ten, but about one magnetic run in fifty ended in another state."}, "notes": ["The moments are spins alone, and a site's is that within a sphere whose radius is about 0.4 of its atom's shortest bond.", "A label such as Cl1 counts that element's sites, in the structure's order.", "In our tests on oxides, the gap in r²SCAN with a U missed measured ones by 0.5 eV on average, and was about as often too wide as too narrow."], "caution": "Some of these results are doubtful; see the notes after them.", "structure": {"cell": {"a": 13.308, "b": 9.951, "c": 6.861}, "sites": [["N", "8d", 0.1387, 0.0076, 0.1706], ["H", "8d", 0.0355, 0.6708, 0.5502], ["H", "8d", 0.1116, 0.581, 0.1144], ["H", "8d", 0.1013, 0.0877, 0.1094], ["H", "8d", 0.1289, 0.4913, 0.3189], ["H", "8d", 0.2142, 0.0163, 0.1423], ["Fe", "4c", 0.1259, 0.25, 0.6771], ["O", "4c", 0.5043, 0.25, 1.0184], ["Cl", "4c", 0.006, 0.25, 0.9532], ["Cl", "4c", 0.2366, 0.25, 0.4172], ["Cl", "4c", 0.2562, 0.25, 0.8988], ["Cl", "8d", 0.1092, 0.0093, 0.6674]], "relaxed_in": "r²SCAN+U+rVV10 (U = 2.5 eV on Fe)", "starting_structure": "a measured one from the Crystallography Open Database"}, "values": {"magnetic_order": "antiferromagnetic", "kind_of_order_is_decided_in_this_method": true, "net_moment_μB_per_formula_unit": 0.0, "site_moments_μB": {"Fe": [3.96, -3.96], "Cl1": [0.08, -0.08], "Cl2": [0.14, -0.14], "Cl3": [0.13, -0.13], "Cl4": [0.08, -0.08]}, "list_of_orders": [{"order": "spins opposed in all of the Fe–Fe pairs at 6.48 Å and half at 6.73 Å", "energy_meV_per_magnetic_atom": -8.7}, {"order": "the ground state's order (spins opposed in all of the Fe–Fe pairs at 6.48 Å and none at 6.73 Å)", "energy_meV_per_magnetic_atom": -8.7}, {"order": "spins opposed in half of the Fe–Fe pairs at 6.48 Å and all at 6.73 Å", "energy_meV_per_magnetic_atom": -7.6}, {"order": "spins opposed in half of the Fe–Fe pairs at 6.48 Å and half at 6.73 Å", "energy_meV_per_magnetic_atom": -7.1}, {"order": "parallel spins", "energy_meV_per_magnetic_atom": 0}]}, "ground_state": {"method": "r²SCAN+U+rVV10", "program": "dft", "energy_above_hull_meV_per_atom": 0}, "notes_on_the_results": {"notes": ["By their coarse meshes of k-points, the list's energies can be several meV off.", "Spins are opposed in all of the Fe–Fe pairs at 6.47 Å and in none at 6.73 Å. The spins form alternating (010) layers, 5.0 Å apart. With its spins parallel, the net moment is 5.00 μB per formula unit, which counts the spin outside the spheres too.", "This is the lowest state found from 13 collinear starts. The list's distances and energies, per Fe, are from rougher runs with fewer k-points, on the structure relaxed from parallel spins. With the two compared states relaxed and with the full k-points, this state lies 8.7 meV per Fe below parallel spins. The order that is lowest in the list has no final run to set against this one, so the pattern of the opposed spins is in doubt. The list leaves out further states, from −6.6 up."]}}